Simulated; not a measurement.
{"formula": "SrIn3", "space_group": "P6_3/mmc", "property": "phonon-limited electrical resistivity", "method": {"name": "An attempt at harmonic phonons and their coupling to the electrons by linear response in r²SCAN, without spin–orbit coupling, and then at the Boltzmann equation, whose result our own script scales to the converged plasma energy", "program": "dft", "known_error": "In our tests, several metals that have been made had an imaginary phonon in PBEsol, and of the 48 that didn't, three had one in r²SCAN."}, "notes": ["The DFT code relaxed the crystal again in r²SCAN, where its volume is the same. Linear response gave its harmonic phonons and their coupling to the electrons, on a mesh that stands for a supercell 15 Å wide. The electrons' smearing of 0.4 eV, with which the phonons were calculated, can hide a weak charge-density wave. For the sums over the Fermi surface, the phonons and their coupling were interpolated onto a much denser mesh.", "The remaining notes are on the crystal's structure and ground state.", "A real form can lie above another if it is made at high pressure or temperature. DFT can also misrank two forms, as r²SCAN puts rutile above anatase, and hcp Co above bcc."], "caution": "Some of these results are doubtful; see the notes after them.", "values": {"resistivity_300K_microohm_cm": null}, "structure": {"cell": {"a": 7.264, "c": 5.065}, "sites": [["Sr", "2c", "1/3", "2/3", 0.25], ["In", "6h", 0.8518, 0.7036, 0.25]], "relaxed_in": "r²SCAN", "starting_structure": "a calculated one from the Materials Project"}, "ground_state": {"method": "r²SCAN", "program": "dft", "energy_above_hull_meV_per_atom": 57, "magnetic_order": "none"}, "notes_on_the_results": {"notes": ["No value is given. Its phonons are real at the calculated wavevectors but come out imaginary between them, as they do in a crystal that is nearly unstable, or on a mesh that is too coarse. One such is 0.4i meV, which may be a real instability or the interpolation's fault. There were 2 runs, in which the phonons' mesh, the k-points and the Fermi surface's mesh stood for supercells of the following widths. At 15, 29 and 87 Å, some phonons came out imaginary between the calculated wavevectors, and λ was 0.96. At 20, 41 and 122 Å, some phonons came out imaginary between the calculated wavevectors. No larger mesh was tried, by our limits on a calculation's memory and time. The last run that gave numbers is the one at 15, 29 and 87 Å.", "The run's numbers follow all the same. They may be far off.", "By the Boltzmann equation, phonons give a perfect crystal 40.5 μΩ cm at 300 K, as the inverse of its mean conductivity. It is 52.8 in the plane of a and b, and 27.6 along c.", "Carriers, in r²SCAN: a plasma energy of 5.23 eV, 0.63 states per eV per atom at the Fermi level, and a root mean square speed of 0.69 × 10⁶ m/s. The plasma energy is a root mean square over directions. It is 4.63 in the plane of a and b, and 6.28 along c. The density of states is averaged over much less than 0.1 eV, and a mean over that range differs from it.", "Scattering: λ = 0.96, and λ_tr = 0.94 with each collision counted by how much it turns the current. Half of λ_tr comes from phonons under 7.4 meV. The lifetime, by Drude's formula, is 4.41 fs.", "In μΩ cm, the resistivity is 1207 λ_tr over the square of the plasma energy in eV, times 0.99 for how fully 300 K excites the phonons, and times 0.98 for the rest: the current favours the states that scatter least, and the bands change within kT of the Fermi level. With only the temperature and the phonons' excitation changed, as in Ziman's formula, it rises by 0.340% per K at 300 K, and falls to 9.16 μΩ cm at 77 K, where that formula errs high. Half of the resistivity at 77 K comes from phonons under 7.2 meV.", "The mean free path, weighted by the current, is 3.68 nm. A square wire 8 nm wide along c, the best of three directions at right angles, would have 34.1 μΩ cm, if its walls scatter every electron diffusely. Wires in other directions may differ: in our two tests on cubic metals, they gave up to 7% more in NiAl, and about twice as much in ReO₃.", "By Drude's formula, the resistivity is scaled from the plasma energy on the Fermi surface's mesh to the converged one. The mean free path isn't scaled, and its change with the mesh isn't given. With an eighth of the points on the mesh for the Fermi surface, the resistivity comes out 2% higher, and changes by up to 4% along single directions, and the wire's differs by 4%. The full mesh's density of states is within 3% of the converged one. These numbers are from the run at 15, 29 and 87 Å. At q = (0.5, 0, 0.5) in the reciprocal axes of the cell that is given, where a distortion would double the primitive cell, the phonons are merely interpolated, so an instability there could be missed. The usual correction of the interpolated phonons, from a finer mesh of k-points, couldn't be had, so they are interpolated plainly, which can put λ a fifth or more off.", "The remaining notes are on the crystal's structure and ground state.", "Another structure of this formula, one from Alexandria in space group Cmcm, lies 19 meV per atom below the crystal."]}, "run_times": {"this_property": ["r²SCAN single point, 2 runs (8 atoms): 6 s (80 k-points) and 13 s (490 k-points) on 4 vCPUs (AMD EPYC).", "r²SCAN relaxation (8 atoms, 200 k-points, 7 steps): 16 s on 4 vCPUs (AMD EPYC).", "r²SCAN relaxation (8 atoms, 490 k-points, 5 steps): 11 s on 16 vCPUs (AMD EPYC).", "r²SCAN DFPT electron–phonon coupling with its ground state, Boltzmann resistivity and Eliashberg equations (8 atoms, 96 k-points, 12-point q-mesh, 2,592-point fine k- and q-mesh): 9.4 min on 16 vCPUs (AMD EPYC).", "r²SCAN DFPT electron–phonon coupling with its ground state, Boltzmann resistivity and Eliashberg equations, completed despite an imaginary phonon (8 atoms, 288 k-points, 36-point q-mesh, 7,776-point fine k- and q-mesh): 16 min on 60 vCPUs (Intel Xeon).", "Together these used 18 vCPU-hours."]}}